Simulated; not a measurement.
{"formula": "Ag2Mn3Cl8", "space_group": "R-3m", "property": "refractive index and optical absorption", "method": {"name": "r²SCAN+U by independent particles, moved to HSE06's gap, without excitons, local fields, phonons or spin–orbit coupling", "program": "dft", "known_error": "We have no test on magnets, and in our tests on 54 other crystals with direct gaps over 1.2 eV, it missed the refractive index measured below the gap by 3% on average."}, "notes": ["In a magnet one shift for all transitions is crude, and those within an ion's own shell, which colour many such crystals, are missing.", "The onsets share the error of HSE06's gap. We have no test on such salts of divalent manganese, and in our tests on ten ionic halides without moments, to which it gave 4 to 6 eV, HSE06 was 1.1 to 2.6 eV narrower than the measured band gap.", "The remaining notes are on the crystal's structure and ground state.", "In our tests on five chlorides and bromides, the gap in r²SCAN with a U was up to 1.5 eV too narrow.", "r²SCAN+U can choose the wrong magnetic order, or give one to a crystal that really has none."], "values": {"refractive_index_at_long_wavelengths": 1.83, "electronic_permittivity": 3.37, "refractive_index_at_589_nm": 1.87, "refractive_index_at_589_nm_by_polarisation": {"across c": 1.86, "along c": 1.88}, "birefringence_at_long_wavelengths": 0.01, "birefringence_at_589_nm": 0.012, "abbe_number": 36, "onset_of_direct_absorption_at_1_per_μm_eV": 4.93, "onset_above_band_gap_eV": 0.6, "onset_of_direct_absorption_at_10_per_μm_eV": 5.54, "direct_absorption_at_589_nm_per_μm": 0, "efficiency_of_an_ideal_solar_cell_0.5_μm_thick_by_direct_absorption_percent": 0.0}, "structure": {"cell": {"a": 7.419, "c": 19.314}, "sites": [["Ag", "6c", 0, 0, 0.342], ["Mn", "9d", 0.5, 0, 0.5], ["Cl", "6c", 0, 0, 0.0946], ["Cl", "18h", 0.1596, 0.8404, 0.2415]], "relaxed_in": "r²SCAN+U (U = 1.7 eV on Mn)", "starting_structure": "a calculated one, made by putting other elements into a structure from the Materials Project or the Crystallography Open Database and relaxing it with the learned potential PET-OMat"}, "ground_state": {"method": "r²SCAN+U", "program": "dft", "energy_above_hull_meV_per_atom": 10, "magnetic_order": "antiferromagnetic"}, "notes_on_the_results": {"notes": ["Every transition is moved up by 0.88 eV, which makes the least direct gap 4.33 eV, as in HSE06. That is also its band gap.", "The transition across r²SCAN+U's least direct gap is forbidden or nearly so: its Kane energy 2|p|²/m is under 0.01 eV. The first transition at that point whose mean Kane energy is 1 eV or more lies 0.87 eV higher.", "Direct absorption that is under 1 per μm, but can still matter in a thick piece, begins at the least direct gap of 4.33 eV.", "Some polarisation reaches 1 per μm at 4.91 eV, and at 5.02 eV all of them do, a spread of 0.10 eV. By axis, it is first reached at 4.91 eV across c and 5.02 eV along c.", "Up to 11 eV, the mean ε₂, smoothed by 0.1 eV, has peaks of 4.4 at 8.1 eV and 4.7 at 9.1 eV."]}, "run_times": {"this_property": ["HSE06 single point with band energies (26 atoms, 16 k-points, bands at 2 k-points, spin-polarised): 65 s on 32 vCPUs (Intel Xeon).", "r²SCAN+U single point with independent-particle optics (26 atoms, 64 k-points, 282 bands, k·p interpolation between the k-points, spin-polarised): 2.6 min on 16 vCPUs (Intel Xeon).", "r²SCAN+U single point with independent-particle optics (26 atoms, 64 k-points, 1 k-point for the optics, 81 empty bands, spin-polarised): 68 s on 16 vCPUs (Intel Xeon).", "Together these used 94 vCPU-minutes."]}}